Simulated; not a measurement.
{"formula": "MgNb4VO12", "space_group": "P1", "property": "altermagnetism and spin splitting", "method": {"name": "r²SCAN+U (U = 1 eV on V)", "program": "dft", "known_error": "Its classing of a given order agreed with a second analysis for all 137 antiferromagnets in our tests, so it is as sure as the calculated order and structure."}, "notes": ["The remaining notes are on the crystal's structure and ground state.", "In our tests on oxides, the gap in r²SCAN with a U missed measured ones by 0.5 eV on average, and was about as often too wide as too narrow.", "r²SCAN+U can choose the wrong magnetic order, or give one to a crystal that really has none."], "caution": "The crystal's structure or ground state is in some doubt; see the notes after the results.", "structure": {"cell": {"a": 5.203, "b": 5.625, "c": 7.553, "alpha": 84.74, "beta": 89.67, "gamma": 90.06}, "sites": [["Mg", "1a", 0.0003, 0.001, 0.0002], ["Nb", "1a", 0.0161, 0.5712, 0.2968], ["Nb", "1a", 0.4916, 0.0929, 0.7801], ["Nb", "1a", 0.5098, 0.0942, 0.2811], ["Nb", "1a", 0.9879, 0.5695, 0.7992], ["V", "1a", 0.997, 0.993, 0.4924], ["O", "1a", 0.1013, 0.6374, 0.5546], ["O", "1a", 0.1804, 0.2953, 0.8732], ["O", "1a", 0.1793, 0.9404, 0.2443], ["O", "1a", 0.2879, 0.8354, 0.864], ["O", "1a", 0.3136, 0.419, 0.2521], ["O", "1a", 0.3647, 0.1152, 0.5485], ["O", "1a", 0.6379, 0.1095, 0.0495], ["O", "1a", 0.6882, 0.4198, 0.7564], ["O", "1a", 0.7031, 0.827, 0.3657], ["O", "1a", 0.8154, 0.9354, 0.7471], ["O", "1a", 0.815, 0.2977, 0.3666], ["O", "1a", 0.906, 0.6419, 0.0547]], "relaxed_in": "r²SCAN+U (U = 1 eV on V)", "starting_structure": "a calculated one from the Materials Project"}, "values": {"is_altermagnet": false, "largest_spin_moment_within_a_sphere_μB": 2.06}, "ground_state": {"method": "r²SCAN+U", "program": "dft", "energy_above_hull_meV_per_atom": 76, "magnetic_order": "antiferromagnetic"}, "notes_on_the_results": {"notes": ["In the calculated order, spins are opposed in all of the V–V pairs at 5.20 Å and in all at 5.62 Å. The real crystal's pattern can be another.", "It isn't an altermagnet, since a translation takes one spin's atoms to the other's, which makes the two spins' bands the same at every k-point. None of the orders that were searched is one.", "The remaining notes are on the crystal's structure and ground state.", "Another structure of this formula, one from the Materials Project in space group P1 too but with its atoms arranged differently, lies 11 meV per atom below the crystal."]}}